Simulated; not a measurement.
{"formula": "CdF2", "space_group": "Fm-3m", "property": "relaxed structure and ground state", "method": {"name": "r²SCAN", "program": "VASP 6.6.1", "in_general": "The crystal is relaxed with density functional theory in VASP, a plane-wave PAW code, using r²SCAN, a meta-GGA functional, with spin. DFT starts from a learned potential's guess (PET-MAD or PET-OMat) where that lies near the starting structure, and from the starting structure too where the guess goes far. A few collinear magnetic orders are tried wherever a moment survives, and the relaxation keeps the starting symmetry unless such an order lowers it. All this is at 0 K, for perfectly ordered crystals, without zero-point energy, spin–orbit coupling, a Hubbard U or long-range dispersion forces. VASP gives the energies, forces and stresses, and our own optimiser moves the atoms and the cell, with the stress corrected for the finite cutoff."}, "structure": {"cell": {"a": 5.389}, "sites": [["Cd", "4a", 0, 0, 0], ["F", "8c", 0.25, 0.25, 0.25]], "relaxed_in": "r²SCAN", "starting_structure": "a measured one from the Crystallography Open Database", "before_relaxation": {"space_group": "Fm-3m", "cell": {"a": 5.388}, "sites": [["Cd", "4a", 0, 0, 0], ["F", "8c", 0.25, 0.25, 0.25]]}}, "values": {"volume_Å3_per_atom": 13.04, "density_g_per_cm3": 6.38, "formation_energy_eV_per_atom": -2.498, "cohesive_energy_eV_per_atom": 3.41, "band_gap_eV": 3.76, "least_direct_gap_eV": 4.26, "magnetic_order": "none"}, "measured": ["Measured at an unlisted temperature: a = 5.388 Å (Wyckoff, Crystal Structures, volume 1, 1963; COD 9009006). The relaxed volume is 0.1% larger."], "notes_on_the_results": {"notes": ["Relaxed CdF₂: space group Fm-3m, 3 atoms in the primitive cell, 13.04 Å³ per atom, 6.38 g/cm³", "Neighbours: Cd has 8 F at 2.33 Å [CdF₈ cube]. F has 4 Cd at 2.33 Å. The shortest Cd–Cd distance is 3.81 Å.", "Formation energy: −2.498 eV per atom, from hcp Cd (space group P6_3/mmc) and F₂ molecules.", "Cohesive energy: 3.41 eV per atom, from free atoms. The elements' own are Cd 1.07, F 0.84.", "Magnetism: no moments survive from a start with parallel spins.", "Band gap (r²SCAN): 3.76 eV, indirect, from W to Γ. The least direct gap is 4.26 eV, at Γ."]}, "run_times": {"this_calculation": ["VASP, r²SCAN single point, 2 runs (3 atoms): 15 s (5×5×5 k-mesh, spin-polarised, light settings) and 15 s (8×8×8 k-mesh) on 4 vCPUs (AMD EPYC).", "The learned potential PET-OMat, finite-difference Hessian to precondition DFT's relaxation (3 atoms): 10 s on 4 vCPUs (AMD EPYC).", "VASP, r²SCAN relaxation (3 atoms, 5×5×5 k-mesh, 2 steps): 23 s on 4 vCPUs (AMD EPYC).", "VASP, r²SCAN single point with band energies (3 atoms, 6×6×6 k-mesh, bands at 83 k-points): 28 s on 4 vCPUs (AMD EPYC).", "Together these used 6.1 vCPU-minutes."]}}